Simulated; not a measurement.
{"material": "P2₁/m Ta₂Se₃(10-1) on P6₃/mmc VP(10-10)", "family": "joints between two conductors", "design": {"substrate": "VP", "film": "Ta2Se3", "fit": 1}, "method": "One abrupt interface between two stoichiometric slabs in vacuum, at 0 K, with the film strained to the substrate. Indices are on the axes of each space group's standard setting. Each crystal was relaxed beforehand in r²SCAN+rVV10 in VASP. The learned potential PET-MAD ranked its faces and endings, and with D3 chose the arrangement, and but for magnetic metals and some other magnets set the film's thinning and inner displacements and each slab's far face, which DFT holds as they are. r²SCAN+rVV10 in our DFT code (PAW, 480 eV, dipole correction) relaxed up to 6 Å on each side of the interface, and the same atoms of each slab alone, for up to three pairs of endings. The values are those of the pair with the highest work of separation less the cost of its two cuts, which is the potential's less what the bare slabs gain in DFT.", "check_against_measurements": {"summary": "The works were compared with published values for 30 pairs. The 6 pairs of solid elements, whose values rest on estimated surface energies, were 0.27 J/m² off (root mean square), but the 24 of a metal on a carbide, nitride or boride, mostly measured as liquid drops and then raised by 28% (the median by which the solid metals' calculated surface energies exceed their liquids' measured surface tensions), were 1.3 J/m² too high on average, and their differences hardly beat predicting none (1.15 against 1.26 J/m²). The work functions of 41 faces, nearly all of elements, were 0.31 eV off, and 0.11 eV too low on average. Works between other compounds, and the distance, are unchecked. About a fifth of the library was added after this comparison: most of its magnets, ordered alloys and semimetals, every crystal of over 24 atoms, and those with Pr, Nd or a noble gas.", "properties": {"work of separation": {"bar": "missed, with an error in a change of 1.18 J/m², against a bar of 0.45 and 1.44 for predicting no change", "least_change_taken_as_resolved": "1.45 J/m²"}, "contact potential": {"bar": "missed, with an error in a change of 0.41 eV, against a bar of 0.30 and 0.82 for predicting no change", "least_change_taken_as_resolved": "0.45 eV"}}}, "warnings": ["Nothing tests how far the two crystals would react in time, or whether this interface could be grown. Other faces, endings or oxygen contents can give very different values."], "substrate": {"formula": "VP", "space_group": "P6_3/mmc", "lattice_lengths_A": [3.137, 3.137, 6.195], "face": "(10-10)", "cells_in_the_ending": 1, "outer_planes_before_relaxing": "P, V₂ at 0.9 Å, P at 1.8 Å, P at 2.7 Å", "on_the_relaxed_bare_face": "each element's outermost atom lies at a depth of 0.0 Å for P and 1.0 Å for V", "bare_work_function_eV": 4.9}, "film": {"formula": "Ta2Se3", "space_group": "P2_1/m", "lattice_lengths_A": [6.552, 3.415, 9.216], "face": "(10-1)", "cells_in_the_ending": 1, "outer_planes_before_relaxing": "Se₂, Se at 0.5 Å, Ta at 0.8 Å, Ta₂ at 1.8 Å", "on_the_relaxed_bare_face": "each element's outermost atom lies at a depth of 0.0 Å for Se and 1.0 Å for Ta", "note": "The lattice lengths are the unstrained crystal's, and the bare levels the strained film's.", "bare_work_function_eV": 4.61}, "fit": "4 cells of Ta₂Se₃(10-1) on 7 of VP(10-10), with [010] along [1-21-3], in 136.1 Å² and 220 atoms; the film is strained by +2.1% and −1.6% in the plane and +0.1% along its normal", "values": {"work_of_separation_J_per_m2": 0.59, "shortest_distance_across_A": 2.38, "contact_potential_eV": -0.29}, "standard_errors": {}, "definitions": {"work_of_separation_J_per_m2": "The energy to part the interface into two relaxed slabs, with the film still strained.", "shortest_distance_across_A": "The shortest distance between an atom of the substrate and one of the film.", "contact_potential_eV": "The film's work function less the substrate's, on the bare faces that join."}, "search": ["the learned potential PET-MAD, with D3's dispersion, relaxed 32 placings, and has a work of separation of 0.76 J/m² for this one", "VP ends, before relaxing and in one cell of its face, in P, V₂ at 0.9 Å, P at 1.8 Å, P at 2.7 Å", "Ta₂Se₃ ends, before relaxing and in one cell of its face, in Se₂, Se at 0.5 Å, Ta at 0.8 Å, Ta₂ at 1.8 Å"], "other_endings": [], "bonding": "shortest distance across 2.38 Å (Se–P, the film's atom first); contacts within 1.17 times their covalent radii and 0.7 Å of both atoms' shortest: Se–P 2.2 per nm² at 2.38–2.65 Å, Ta–P 1.5 per nm² at 2.66–2.75 Å, Se–V 2.9 per nm² at 2.84–3.04 Å", "structure": {"cell_A": [[3.137, 6.195, 0.0], [-18.824, 6.195, 0.0], [0.0, 0.0, 38.4]], "symbols": "P V V P P V V P P V V P P V V P P V V P P V V P P V V P P V V P P V V P P V V P P V V P P V V P P V V P P V V P P V V P P V V P P V V P P V V P P V V P P V V P P V V P P V V P P V V P P V V P P V V P P V V P P V V P P V V P P V V P P V V P P V V P P V V P P V V P P V V P P V V P Se Se Se Ta Ta Ta Ta Se Se Se Se Se Se Ta Ta Ta Ta Se Se Se Se Se Se Ta Ta Ta Ta Se Se Se Se Se Se Ta Ta Ta Ta Se Se Se Se Se Se Ta Ta Ta Ta Se Se Se Se Se Se Ta Ta Ta Ta Se Se Se Se Se Se Ta Ta Ta Ta Se Se Se Se Se Se Ta Ta Ta Ta Se Se Se", "substrate_atoms": 140, "positions_from_the_learned_potential_A": [[-14.12, 7.74, 7.11], [-15.69, 6.3, 8.18], [-15.69, 9.19, 8.18], [-14.12, 10.84, 8.86], [-15.69, 7.74, 9.94], [-14.12, 6.17, 10.77], [-14.12, 9.31, 10.77], [-12.55, 10.84, 11.68], [-14.12, 7.74, 12.57], [-15.69, 6.2, 13.48], [-15.69, 9.29, 13.48], [-14.12, 10.84, 14.38], [-15.68, 7.75, 15.27], [-14.12, 6.22, 16.15], [-14.12, 9.29, 16.17], [-12.54, 10.88, 17.01], [-14.1, 7.75, 18.03], [-15.64, 6.14, 18.84], [-15.65, 9.37, 18.7], [-14.09, 10.8, 19.72], [-10.98, 7.74, 7.11], [-12.55, 6.3, 8.18], [-12.55, 9.19, 8.18], [-10.98, 10.84, 8.86], [-12.55, 7.74, 9.94], [-10.98, 6.17, 10.77], [-10.98, 9.31, 10.77], [-12.55, 4.65, 11.68], [-10.98, 7.74, 12.57], [-12.55, 6.2, 13.48], [-12.55, 9.29, 13.48], [-10.98, 10.84, 14.38], [-12.55, 7.75, 15.27], [-10.98, 6.22, 16.16], [-10.99, 9.28, 16.15], [-12.54, 4.65, 16.96], [-10.99, 7.76, 18.04], [-12.56, 6.13, 18.68], [-12.53, 9.39, 18.68], [-10.95, 10.81, 19.68], [-7.85, 7.74, 7.11], [-9.42, 6.3, 8.18], [-9.42, 9.19, 8.18], [-10.98, 4.65, 8.86], [-9.41, 7.74, 9.94], [-7.85, 6.17, 10.77], [-7.84, 9.31, 10.77], [-9.41, 4.65, 11.68], [-7.84, 7.74, 12.57], [-9.41, 6.2, 13.48], [-9.41, 9.29, 13.48], [-10.98, 4.65, 14.38], [-9.4, 7.74, 15.27], [-7.84, 6.2, 16.18], [-7.84, 9.27, 16.17], [-9.42, 4.63, 17.03], [-7.85, 7.76, 18.07], [-9.46, 6.15, 18.7], [-9.42, 9.37, 18.69], [-11.08, 4.73, 19.89], [-4.71, 7.74, 7.11], [-6.28, 6.3, 8.18], [-6.28, 9.19, 8.18], [-7.84, 4.65, 8.86], [-6.27, 7.74, 9.94], [-4.71, 6.17, 10.77], [-7.84, 3.12, 10.77], [-6.28, 4.65, 11.68], [-4.71, 7.74, 12.57], [-6.27, 6.2, 13.48], [-9.41, 3.1, 13.48], [-7.84, 4.65, 14.38], [-6.27, 7.74, 15.28], [-4.71, 6.21, 16.21], [-7.84, 3.07, 16.19], [-6.28, 4.6, 17.05], [-4.69, 7.76, 18.13], [-6.28, 6.12, 18.72], [-9.47, 3.19, 18.84], [-7.91, 4.74, 19.68], [-1.57, 7.74, 7.11], [-3.14, 6.3, 8.18], [-6.28, 2.99, 8.18], [-4.71, 4.65, 8.86], [-3.14, 7.74, 9.94], [-1.57, 6.17, 10.77], [-4.71, 3.12, 10.77], [-3.14, 4.65, 11.68], [-4.71, 1.55, 12.57], [-3.14, 6.2, 13.48], [-6.27, 3.1, 13.48], [-4.71, 4.65, 14.38], [-3.14, 7.74, 15.29], [-1.57, 6.22, 16.2], [-4.71, 3.07, 16.19], [-3.13, 4.63, 17.03], [-4.7, 1.57, 18.14], [-3.08, 6.09, 18.77], [-6.29, 3.2, 18.95], [-4.67, 4.71, 19.69], [-17.26, 7.74, 7.11], [-0.0, 0.1, 8.18], [-0.0, 2.99, 8.18], [1.57, 4.65, 8.86], [0.0, 1.55, 9.94], [-17.26, 6.17, 10.77], [1.57, 3.12, 10.77], [-15.69, 10.84, 11.68], [-17.26, 7.74, 12.57], [-18.82, 6.2, 13.48], [0.0, 3.1, 13.48], [1.57, 4.65, 14.38], [0.0, 1.55, 15.27], [-17.25, 6.22, 16.17], [-17.24, 9.28, 16.18], [-15.68, 10.87, 17.02], [-17.23, 7.73, 18.06], [-15.67, 12.33, 18.84], [0.01, 3.13, 18.7], [1.58, 4.59, 19.68], [-1.57, 1.55, 7.11], [-0.0, 6.3, 8.18], [-3.14, 2.99, 8.18], [-1.57, 4.65, 8.86], [-3.14, 1.55, 9.94], [1.57, 6.17, 10.77], [-1.57, 3.12, 10.77], [-0.0, 4.65, 11.68], [-1.57, 1.55, 12.57], [0.0, 6.2, 13.48], [-3.14, 3.1, 13.48], [-1.57, 4.65, 14.38], [-3.14, 1.55, 15.28], [1.57, 6.21, 16.17], [-1.57, 3.07, 16.18], [0.0, 4.65, 17.0], [-1.59, 1.53, 18.07], [0.0, 6.09, 18.76], [-3.12, 3.18, 18.81], [-1.45, 4.54, 19.92], [-14.68, 10.82, 31.17], [0.55, 4.64, 31.29], [-1.26, 7.6, 30.88], [-3.65, 6.88, 30.35], [-16.63, 9.9, 29.59], [0.82, 6.44, 29.48], [-5.08, 1.74, 28.33], [-4.41, 7.25, 27.99], [2.48, 5.51, 27.82], [-0.99, 5.47, 27.69], [-5.13, 1.8, 25.49], [-15.68, 9.54, 24.92], [1.34, 6.31, 25.08], [-1.07, 5.51, 24.75], [-3.78, 7.24, 23.69], [-15.49, 11.78, 23.47], [0.62, 6.74, 22.68], [-1.82, 6.09, 22.38], [-6.76, 2.7, 21.71], [1.48, 4.29, 22.05], [-6.05, 6.17, 31.17], [-9.64, 6.19, 31.29], [-11.45, 9.15, 30.88], [-13.84, 8.42, 30.35], [-8.0, 5.25, 29.59], [-9.38, 7.99, 29.48], [-12.14, 9.48, 28.33], [-14.61, 8.79, 27.99], [-7.72, 7.06, 27.82], [-11.19, 7.02, 27.69], [-12.24, 9.52, 25.29], [-7.13, 4.88, 25.2], [-8.86, 7.78, 25.01], [-11.29, 7.06, 24.61], [-14.07, 8.19, 23.52], [-6.8, 6.82, 23.52], [-9.55, 8.24, 22.6], [-11.93, 7.45, 22.07], [-13.86, 10.42, 22.13], [-8.67, 5.75, 21.98], [-16.25, 7.72, 31.17], [-1.02, 1.54, 31.29], [-2.82, 4.5, 30.88], [-5.22, 3.78, 30.35], [-18.2, 6.8, 29.59], [-0.75, 3.35, 29.48], [-3.51, 4.84, 28.33], [-5.98, 4.15, 27.99], [0.91, 2.41, 27.82], [-2.56, 2.37, 27.69], [-3.62, 4.93, 25.39], [-17.22, 6.48, 25.32], [-0.19, 3.13, 24.92], [-2.65, 2.52, 24.68], [-5.51, 3.7, 23.69], [-17.17, 8.07, 23.33], [-1.06, 3.66, 22.51], [-3.44, 2.85, 22.18], [-5.09, 5.7, 22.11], [-0.2, 1.16, 21.52], [-7.62, 3.08, 31.17], [-8.08, 9.29, 31.29], [-13.02, 6.05, 30.88], [-15.41, 5.33, 30.35], [-6.44, 8.35, 29.59], [-10.94, 4.9, 29.48], [-13.71, 6.39, 28.33], [-16.18, 5.7, 27.99], [-9.29, 3.96, 27.82], [-9.62, 10.11, 27.69], [-13.76, 6.42, 25.45], [-5.55, 7.99, 25.36], [-10.41, 4.67, 24.98], [-9.71, 10.17, 24.69], [-15.52, 5.73, 23.59], [-8.45, 3.47, 23.48], [-11.16, 4.99, 22.53], [-10.49, 10.6, 22.23], [-15.49, 7.34, 21.52], [-7.07, 8.75, 21.76]], "relaxed_positions_A": [[-14.12, 7.74, 7.11], [-15.69, 6.3, 8.18], [-15.69, 9.19, 8.18], [-14.12, 10.84, 8.86], [-15.69, 7.74, 9.94], [-14.12, 6.17, 10.77], [-14.12, 9.31, 10.77], [-12.55, 10.84, 11.68], [-14.12, 7.74, 12.57], [-15.69, 6.2, 13.48], [-15.69, 9.29, 13.48], [-14.12, 10.84, 14.38], [-15.69, 7.75, 15.28], [-14.13, 6.22, 16.17], [-14.14, 9.3, 16.19], [-12.55, 10.86, 17.04], [-14.11, 7.75, 18.03], [-15.64, 6.16, 18.89], [-15.66, 9.34, 18.79], [-14.09, 10.83, 19.69], [-10.98, 7.74, 7.11], [-12.55, 6.3, 8.18], [-12.55, 9.19, 8.18], [-10.98, 10.84, 8.86], [-12.55, 7.74, 9.94], [-10.98, 6.17, 10.77], [-10.98, 9.31, 10.77], [-12.55, 4.65, 11.68], [-10.98, 7.74, 12.57], [-12.55, 6.2, 13.48], [-12.55, 9.29, 13.48], [-10.98, 10.84, 14.38], [-12.56, 7.75, 15.27], [-10.98, 6.21, 16.17], [-10.99, 9.28, 16.16], [-12.55, 4.65, 17.01], [-10.99, 7.75, 18.01], [-12.57, 6.15, 18.73], [-12.51, 9.35, 18.72], [-10.96, 10.81, 19.65], [-7.85, 7.74, 7.11], [-9.42, 6.3, 8.18], [-9.42, 9.19, 8.18], [-10.98, 4.65, 8.86], [-9.41, 7.74, 9.94], [-7.85, 6.17, 10.77], [-7.84, 9.31, 10.77], [-9.41, 4.65, 11.68], [-7.84, 7.74, 12.57], [-9.41, 6.2, 13.48], [-9.41, 9.29, 13.48], [-10.98, 4.65, 14.38], [-9.41, 7.74, 15.28], [-7.84, 6.2, 16.2], [-7.83, 9.27, 16.19], [-9.42, 4.64, 17.07], [-7.86, 7.74, 18.05], [-9.47, 6.17, 18.77], [-9.42, 9.35, 18.74], [-11.09, 4.72, 19.89], [-4.71, 7.74, 7.11], [-6.28, 6.3, 8.18], [-6.28, 9.19, 8.18], [-7.84, 4.65, 8.86], [-6.27, 7.74, 9.94], [-4.71, 6.17, 10.77], [-7.84, 3.12, 10.77], [-6.28, 4.65, 11.68], [-4.71, 7.74, 12.57], [-6.27, 6.2, 13.48], [-9.41, 3.1, 13.48], [-7.84, 4.65, 14.38], [-6.27, 7.74, 15.29], [-4.7, 6.2, 16.22], [-7.84, 3.08, 16.21], [-6.28, 4.62, 17.08], [-4.7, 7.75, 18.11], [-6.27, 6.14, 18.78], [-9.49, 3.15, 18.88], [-7.9, 4.68, 19.58], [-1.57, 7.74, 7.11], [-3.14, 6.3, 8.18], [-6.28, 2.99, 8.18], [-4.71, 4.65, 8.86], [-3.14, 7.74, 9.94], [-1.57, 6.17, 10.77], [-4.71, 3.12, 10.77], [-3.14, 4.65, 11.68], [-4.71, 1.55, 12.57], [-3.14, 6.2, 13.48], [-6.27, 3.1, 13.48], [-4.71, 4.65, 14.38], [-3.14, 7.74, 15.3], [-1.57, 6.21, 16.21], [-4.71, 3.08, 16.2], [-3.13, 4.62, 17.08], [-4.69, 1.55, 18.09], [-3.08, 6.11, 18.81], [-6.29, 3.14, 18.97], [-4.66, 4.66, 19.63], [-17.26, 7.74, 7.11], [-0.0, 0.1, 8.18], [-0.0, 2.99, 8.18], [1.57, 4.65, 8.86], [0.0, 1.55, 9.94], [-17.26, 6.17, 10.77], [1.57, 3.12, 10.77], [-15.69, 10.84, 11.68], [-17.26, 7.74, 12.57], [-18.82, 6.2, 13.48], [0.0, 3.1, 13.48], [1.57, 4.65, 14.38], [0.01, 1.55, 15.28], [-17.26, 6.21, 16.19], [-17.24, 9.28, 16.2], [-15.69, 10.86, 17.08], [-17.23, 7.73, 18.05], [-15.7, 12.39, 18.91], [0.0, 3.1, 18.77], [1.55, 4.63, 19.71], [-1.57, 1.55, 7.11], [-0.0, 6.3, 8.18], [-3.14, 2.99, 8.18], [-1.57, 4.65, 8.86], [-3.14, 1.55, 9.94], [1.57, 6.17, 10.77], [-1.57, 3.12, 10.77], [-0.0, 4.65, 11.68], [-1.57, 1.55, 12.57], [0.0, 6.2, 13.48], [-3.14, 3.1, 13.48], [-1.57, 4.65, 14.38], [-3.14, 1.55, 15.29], [1.58, 6.2, 16.18], [-1.56, 3.08, 16.2], [0.01, 4.64, 17.06], [-1.59, 1.53, 18.05], [-0.01, 6.13, 18.8], [-3.09, 3.13, 18.86], [-1.44, 4.56, 19.9], [-14.64, 10.84, 31.21], [0.59, 4.66, 31.33], [-1.21, 7.61, 30.92], [-3.6, 6.89, 30.39], [-16.59, 9.91, 29.62], [0.86, 6.46, 29.52], [-5.04, 1.76, 28.37], [-4.37, 7.26, 28.03], [2.52, 5.53, 27.85], [-0.95, 5.49, 27.73], [-5.12, 1.81, 25.53], [-15.7, 9.57, 24.99], [1.34, 6.32, 25.04], [-1.06, 5.55, 24.73], [-3.77, 7.26, 23.73], [-15.46, 11.79, 23.45], [0.61, 6.78, 22.61], [-1.82, 6.09, 22.36], [-6.76, 2.7, 21.74], [1.49, 4.3, 22.06], [-6.01, 6.19, 31.21], [-9.6, 6.21, 31.33], [-11.41, 9.16, 30.92], [-13.8, 8.44, 30.39], [-7.96, 5.27, 29.62], [-9.33, 8.01, 29.52], [-12.1, 9.5, 28.37], [-14.57, 8.81, 28.03], [-7.68, 7.08, 27.85], [-11.15, 7.03, 27.73], [-12.24, 9.56, 25.32], [-7.1, 4.91, 25.22], [-8.87, 7.83, 25.04], [-11.29, 7.1, 24.61], [-14.09, 8.25, 23.54], [-6.81, 6.91, 23.54], [-9.58, 8.28, 22.62], [-11.95, 7.48, 22.08], [-13.84, 10.46, 22.08], [-8.66, 5.81, 21.99], [-16.2, 7.74, 31.21], [-0.97, 1.56, 31.33], [-2.78, 4.52, 30.92], [-5.17, 3.79, 30.39], [-18.16, 6.82, 29.62], [-0.71, 3.36, 29.52], [-3.47, 4.85, 28.37], [-5.94, 4.17, 28.03], [0.95, 2.43, 27.85], [-2.52, 2.39, 27.73], [-3.59, 4.94, 25.41], [-17.2, 6.48, 25.32], [-0.22, 3.16, 24.91], [-2.67, 2.5, 24.64], [-5.48, 3.71, 23.71], [-17.14, 8.08, 23.35], [-1.06, 3.66, 22.47], [-3.46, 2.9, 22.14], [-5.13, 5.76, 22.11], [-0.15, 1.19, 21.52], [-7.58, 3.09, 31.21], [-8.03, 9.3, 31.33], [-12.98, 6.07, 30.92], [-15.37, 5.34, 30.39], [-6.39, 8.37, 29.62], [-10.9, 4.91, 29.52], [-13.67, 6.4, 28.37], [-16.14, 5.71, 28.03], [-9.24, 3.98, 27.85], [-9.58, 10.13, 27.73], [-13.75, 6.45, 25.44], [-5.53, 8.04, 25.38], [-10.41, 4.71, 25.0], [-9.71, 10.21, 24.7], [-15.51, 5.77, 23.58], [-8.43, 3.52, 23.48], [-11.16, 5.04, 22.53], [-10.46, 10.66, 22.25], [-15.47, 7.41, 21.5], [-7.08, 8.78, 21.77]], "largest_force_eV_per_A": 0.075}, "run_times": ["structure search with the learned potential PET-MAD and D3 (220 atoms): 393 s on 16 vCPUs (AMD EPYC).", "r²SCAN+rVV10 relaxation of a slab in our DFT code, 3 runs (80 to 220 atoms): 236 to 981 s each on 16 vCPUs (AMD EPYC).", "r²SCAN+rVV10 single point of a slab in our DFT code (220 atoms): 332 s on 60 vCPUs (Intel Xeon).", "r²SCAN+rVV10 single point of a slab in our DFT code, 2 runs (80 to 140 atoms): 92 to 137 s each on 16 vCPUs (AMD EPYC)."]}